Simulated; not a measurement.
{"formula": "Ba2Ca(BO3)2", "space_group": "R-3m", "property": "orbital make-up of the electronic states", "method": {"name": "r²SCAN, with Löwdin's projections of the states", "program": "our DFT code", "known_error": "In our tests on 61 crystals, our DFT code and VASP agreed within 0.05 eV on a centre and 1 point on a share nine times in ten, but another choice of orbitals often changes a share by 10 to 60% of itself, and typically moves a centre by 0.1 eV, or by 0.3 for an early metal's d and 0.7 for a metal's p."}, "notes": ["Our DFT code projects the states on free atoms' orbitals, made orthogonal by Löwdin's method, and our own script averages over energy, so counts and shares are approximate.", "A shell's centre is the mean energy of the middle 80% of its filled states, over all its element's atoms, and its marks are the means around their 10% and 90% points. Its count includes its share of the bonds, so a formally empty shell has one too.", "What a shell has below the lowest energy that is counted, as in the 2s bands of N, O and F, is left out, so its count can be short.", "Energies are from the valence-band top, and states are counted down to −12 eV, or −17 for Ba 5p. A shell may have gaps between its marks, so its centre is a mean and needn't be a level. Weight in a distant band can pull a mark far out, and the centre too.", "The shares of the highest filled and the lowest empty state are means over any states that are degenerate with them. Those within 0.3 eV can differ, since a flatter band nearby can outweigh that state.", "The empty d shells of Ba and Ca are projected on for the shares, and not for the counts.", "The d shells of Ba and Ca are wide enough to take in part of the neighbours' states, so their weight in the filled states can be too high.", "These states are calculated without spin–orbit coupling, which would split Ba 5p.", "The remaining notes are on the crystal's structure and ground state.", "The gap in r²SCAN is typically 20 to 30% too narrow, by our tests."], "caution": "Some of these results are doubtful; see the notes after them.", "values": {"filled_shells": {"Ba 5p": {"electrons_per_atom": 5.9, "centre_eV": -10.96, "lower_mark_eV": -11.4, "upper_mark_eV": -10.0}, "B 2p": {"electrons_per_atom": 1.1, "centre_eV": -4.01, "lower_mark_eV": -4.8, "upper_mark_eV": -3.0}, "O 2p": {"electrons_per_atom": 5.2, "centre_eV": -2.34, "lower_mark_eV": -5.0, "upper_mark_eV": -0.7}}, "shares_within_0.3_eV_of_the_valence_band_top_percent": {"O 2p": 96, "Ba 5d": 2, "the rest": 2}, "shares_within_0.3_eV_of_the_conduction_band_bottom_percent": {"Ba 5d": 39, "Ca 3d": 4, "O 2p": 4, "B 2p": 2, "the rest": 52}, "shares_of_the_highest_filled_state_percent": {"O 2p": 99, "the rest": 1}, "shares_of_the_lowest_empty_state_percent": {"Ba 5d": 14, "Ca 3d": 3, "O 2p": 3, "the rest": 80}}, "structure": {"cell": {"a": 5.496, "c": 17.451}, "sites": [["Ba", "6c", 0, 0, 0.2198], ["Ca", "3a", 0, 0, 0], ["B", "6c", 0, 0, 0.4175], ["O", "18h", 0.1454, 0.8546, 0.5832]], "relaxed_in": "r²SCAN", "starting_structure": "a calculated one from the Open Quantum Materials Database"}, "ground_state": {"method": "r²SCAN", "program": "our DFT code", "energy_above_hull_meV_per_atom": 5, "magnetic_order": "none"}, "notes_on_the_results": {"notes": ["The highest energy at which Ba 5p holds most of the states is −10.41 eV, and the next band begins 4.30 eV above that.", "The rest of the states lies in shells that aren't named, such as most elements' outer s, or in no orbital, as between the atoms. At the conduction-band bottom it is so large that the named shells are a poor description. Most metals' empty p shells aren't projected on, so their neighbours' counts and shares take in part of that weight.", "The remaining notes are on the crystal's structure and ground state.", "The crystal lies 5 meV per atom above another structure of this formula, a measured one (COD 1510656) in space group C2/m."]}, "run_times": {"this_property": ["Our DFT code, r²SCAN single point with density of states, 2 runs (11 atoms, 6×6×6 k-mesh, 12×12×12 k-mesh for the density of states): 10 to 11 s each on 16 vCPUs (AMD EPYC).", "Of these, the runs added for the analysis of the shells (methods run: r²SCAN) used 2.7 vCPU-minutes.", "Of these, the runs added for the analysis of the band edges (methods run: r²SCAN) used 2.9 vCPU-minutes.", "A calculation may also rest on runs that weren't added for it."]}}